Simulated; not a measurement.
{"formula": "La2Y2Rh3", "space_group": "I2_13", "property": "orbital make-up of the electronic states", "method": {"name": "r²SCAN, with Löwdin's projections of the states", "program": "our DFT code", "known_error": "In our tests on 61 crystals, our DFT code and VASP agreed within 0.05 eV on a centre and 1 point on a share nine times in ten, but another choice of orbitals often changes a share by 10 to 60% of itself, and typically moves a centre by 0.1 eV, or by 0.3 for an early metal's d and 0.7 for a metal's p."}, "notes": ["Our DFT code projects the states on free atoms' orbitals, made orthogonal by Löwdin's method, and our own script averages over energy, so counts and shares are approximate.", "A shell's centre is the mean energy of the middle 80% of its filled states, over all its element's atoms, and its marks are the means around their 10% and 90% points. Its count includes its share of the bonds, so a formally empty shell has one too.", "Energies are from the Fermi level, and states are counted down to −12 eV, or −17 for La 5d and Y 4d. A shell may have gaps between its marks, so its centre is a mean and needn't be a level. Weight in a distant band can pull a mark far out, and the centre too.", "Densities of states are of both spins, and are converged to about 5%, except beside narrow peaks and in dips. Those at the Fermi level are averaged over about 0.1 eV, so beside a steep edge they take in its tail.", "The rest of the states lies in shells that aren't named, such as most elements' outer s, or in no orbital, as between the atoms. Most metals' empty p shells aren't projected on, so their neighbours' counts and shares take in part of that weight.", "The d shells of La and Y are wide enough to take in part of the neighbours' states, so their weight in the filled states and at the Fermi level can be too high.", "The f shell of La is empty in the free atom, so its count is mixed in from other states, and its weight in the filled states and at the Fermi level depends much on the projection."], "values": {"filled_shells": {"La 5d": {"electrons_per_atom": 2.2, "centre_eV": -2.3, "lower_mark_eV": -3.4, "upper_mark_eV": -0.5}, "La 4f": {"electrons_per_atom": 0.2, "centre_eV": -2.01, "lower_mark_eV": -3.2, "upper_mark_eV": -0.5}, "Y 4d": {"electrons_per_atom": 1.8, "centre_eV": -2.19, "lower_mark_eV": -3.4, "upper_mark_eV": -0.4}, "Rh 4d": {"electrons_per_atom": 8.4, "centre_eV": -2.43, "lower_mark_eV": -3.3, "upper_mark_eV": -1.6}}, "states_at_the_fermi_level_per_eV_per_atom": 0.55, "mean_states_per_eV_per_atom_in_ranges_from_the_fermi_level": {"−1.5 to 0 eV": 0.53, "−0.3 to 0 eV": 0.4, "0 to 0.3 eV": 0.45, "0 to 1.5 eV": 0.86}, "shares_at_the_fermi_level_percent": {"Y 4d": 31, "La 5d": 27, "Rh 4d": 15, "La 4f": 4, "the rest": 23}, "states_at_the_fermi_level_per_eV_per_atom_of_its_element": {"La 5d": 0.53, "La 4f": 0.08, "Y 4d": 0.6, "Rh 4d": 0.19}}, "structure": {"cell": {"a": 8.796}, "sites": [["La", "8a", 0.0572, 0.0572, 0.0572], ["Y", "8a", 0.303, 0.303, 0.303], ["Rh", "12b", 0.419, 0, 0.25]], "relaxed_in": "r²SCAN", "starting_structure": "a calculated one from the Alexandria database"}, "ground_state": {"method": "r²SCAN", "program": "our DFT code", "energy_above_hull_meV_per_atom": 10, "magnetic_order": "none"}, "notes_on_the_results": {"notes": ["Within 1.5 eV of the Fermi level the density of states, per eV and atom and averaged over about 0.1 eV, is highest (1.66) at the lower end of that range. Within 1.5 eV of the Fermi level it is lowest (0.21) at −1.05 eV."]}, "run_times": {"this_property": ["Our DFT code, r²SCAN single point with density of states (14 atoms, 6×6×6 k-mesh, 11×11×11 k-mesh for the density of states): 44 s on 16 vCPUs (AMD EPYC)."]}}